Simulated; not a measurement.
{"material": "amorphous SiO₂/largely crystalline HfO₂ with an oxide layer of 50% Be and 50% C, at 3.6×10¹⁴ cations/cm²", "family": "thinner and thicker dipole layers between amorphous silica and largely crystalline hafnia", "design": {"dopant": "Be", "codopant": "C", "share": 50, "cations": 4}, "added_cations_1e14_per_cm2": {"Be": 1.81, "C": 1.81}, "method": "Learned potentials made this structure. NEP89 quenched the two films, and PET-MAD relaxed them, and then, with every mass set to 25 u, melted the middle of the stack at 5000 K, held it at 3200 K for 4.5 ps, cooled it to 1400 K in 9 ps and then to 100 K, and relaxed it. r²SCAN at 500 eV (PAW, Γ point, dipole correction) then relaxed it for up to 12 steps, towards 0.12 eV/Å. Atoms tagged 0 stayed where the potentials put them, and those tagged 2 moved as one body. The undoped stacks' and crystalline oxides' values were calculated beforehand in the DFT code, with the same PAW files. A threshold shift is the vacuum step of a blank, which is the same stack with a layer of HfO₂, less this stack's. In trials with C alone, at eight cations a cell, no chain of bonds joined the silica to the hafnia in 12 of 16 cells. The shift of such a cell is that of two separate faces with the oxide between them, and not of a bonded gate stack. About half of the carbon was free CO₂. The blank's layer has as many cations as this one. What HSE06 adds to the blank is taken from a blank with eight. No cell was tested for whether bonds still join the silica to the hafnia.", "check_against_measurements": "At this dose the method failed its check. With La, Al and Y, mean shifts from the blank were 0.165 V off, where predicting no shift gives 0.166, though the three came out in the measured order. From the stack with no layer, which wasn't the check's zero, they were 0.05 V off. The measured values were interpolated or scaled from other doses, and the other elements and quantities are unchecked at this one. No measured shift was compared for Be. No measured shift was compared for C.", "limits": "There is no silicon channel, gate metal or fixed charge, and the layer was put at the interface by hand. The potentials have no explicit long-range electrostatics. PET-MAD's energies favour large dipoles more than r²SCAN's do, so it probably exaggerates differences between layers. The slab's free faces can set its gap. The melt's height is fixed by an assumed volume for each oxide, which the added thickness mostly repeats.", "note": "This is one small glass. Its step scatters from glass to glass by 0.6 to 1.2 V, depending on the layer, so only the mean of many is a prediction. A state's shares are as the DFT code divides it among the atoms, and another division would give other shares.", "zero_of_the_shifts": "The blank only adds HfO₂ to HfO₂, which should shift nothing, yet its vacuum step lies 0.21 ± 0.05 V from that of the stack with no layer, for an unknown cause. So the zero of these shifts is unsure by about that much, and those from the blank were mostly more negative than the measured ones. This layer's mean shift is negative from the blank and positive from the stack with no layer, so the calculation doesn't show which way it moves a threshold.", "threshold_shift_of_all_cells_V": {"mean": -0.078, "standard_error": 0.097, "cells": 120, "mean_from_the_stack_with_no_layer": 0.145}, "r2SCAN": {"vacuum_step_hafnia_less_silica_eV": -0.132, "slab_gap_eV": 3.043, "highest_filled_state_shares": {"Si": 0.01, "O": 0.92, "Hf": 0.05, "Be": 0.02, "C": 0.0}, "lowest_empty_state_shares": {"Si": 0.46, "O": 0.54, "Hf": 0.0, "Be": 0.0, "C": 0.0}, "threshold_shift_V": -1.206, "largest_force_left_eV_per_angstrom": 0.352, "dopants": {"Be": {"effective_coordination_number": 2.88, "oxygen_bond_angstrom": 1.549, "share_of_its_oxygens_on_Si": 0.33, "share_of_its_oxygens_on_Hf": 0.5}, "C": {"effective_coordination_number": 2.42, "oxygen_bond_angstrom": 1.219, "share_of_its_oxygens_on_Si": 0.0, "share_of_its_oxygens_on_Hf": 0.4}}, "Si_O_Si_bridges": 45, "oxygens_on_one_Si": 5, "O_O_bonds": 0}, "structure_from_the_learned_potentials": {"cell_angstrom": [10.5, 10.5, 28.0], "elements": "Si O O O O Si Si O O O Si O Si O O Si Si O Si Si O O O O O O O Si O O Si O O O O O O O Si O Si Si O O Si O Si O O O O Si O O O O Si O O O Si O O Si O O Si O O Si Si Si O O O O Hf O O Hf Hf O O O O O Hf O O O O O Hf O O O Hf O O O O O O Hf O O Hf Hf Hf O O O O O Hf O O Hf Hf Hf O O Hf O O Hf O O O O Hf Hf O O Hf O Hf O Hf Hf O Hf Hf O O O Be C C O O Be O O", "tags": "1111101001001000110101010100110100111100100110101001001000011110010110111121112112111211121211222122111121221212211111122222212121221122221222221111111111", "positions_angstrom": [[7.912, 3.121, 14.0], [6.34, 7.911, 13.404], [2.544, 8.705, 10.378], [8.358, 9.404, 12.68], [8.335, 4.309, 12.949], [1.683, 9.349, 6.015], [9.156, 6.88, 9.711], [3.358, 4.165, 8.611], [4.925, 0.256, 5.773], [8.624, 8.31, 10.272], [9.61, 0.079, 6.199], [5.833, 0.377, 8.239], [2.986, 1.901, 11.514], [0.012, 7.313, 8.891], [5.95, 8.423, 5.443], [5.747, 9.278, 8.509], [7.763, 1.347, 9.812], [1.901, 3.051, 11.806], [7.364, 8.308, 6.287], [5.822, 1.395, 12.288], [2.105, 6.207, 7.858], [0.308, 5.07, 12.712], [8.967, 1.576, 6.021], [9.108, 2.142, 14.431], [4.511, 8.769, 7.564], [5.284, 8.802, 9.973], [7.072, 8.589, 7.871], [4.584, 9.181, 5.97], [8.79, 0.342, 10.448], [2.432, 0.41, 11.928], [1.116, 0.447, 8.32], [4.389, 2.134, 12.294], [8.209, 4.13, 6.712], [3.106, 8.949, 5.292], [8.814, 6.899, 13.437], [2.887, 5.366, 12.686], [6.835, 2.182, 13.202], [5.58, 10.348, 12.647], [8.014, 2.541, 6.943], [8.266, 6.064, 8.612], [7.891, 8.242, 13.757], [0.682, 6.831, 7.487], [0.907, 7.991, 6.408], [0.228, 9.271, 11.716], [5.064, 8.912, 13.316], [1.533, 2.036, 8.305], [9.16, 9.426, 11.313], [8.243, 2.182, 8.515], [1.587, 5.162, 10.328], [2.145, 10.183, 7.327], [6.48, 2.259, 6.536], [1.61, 9.821, 11.062], [10.131, 0.107, 7.757], [10.202, 5.732, 6.831], [4.279, 9.175, 14.719], [7.892, 6.78, 6.118], [8.597, 5.654, 7.062], [3.987, 2.076, 7.345], [8.492, 9.428, 5.88], [9.167, 5.904, 10.979], [1.69, 4.693, 11.92], [3.807, 6.519, 9.865], [6.494, 1.621, 10.697], [5.31, 1.259, 6.977], [0.48, 10.253, 5.321], [3.463, 1.881, 9.948], [3.064, 2.584, 8.543], [0.994, 0.136, 9.841], [4.158, 8.113, 12.21], [2.675, 5.5, 9.178], [3.973, 7.96, 10.613], [9.271, 5.574, 12.578], [2.212, 7.986, 16.496], [2.281, 1.668, 14.414], [2.081, 9.286, 20.894], [1.935, 2.952, 17.023], [7.295, 9.183, 17.122], [4.253, 2.297, 15.453], [9.08, 9.286, 20.893], [4.04, 9.227, 16.743], [2.169, 6.813, 18.621], [3.831, 8.96, 22.707], [5.605, 0.061, 16.998], [1.949, 7.074, 14.434], [0.544, 7.972, 18.685], [2.077, 1.313, 20.693], [0.341, 4.133, 17.593], [0.277, 5.446, 19.14], [3.822, 7.963, 18.452], [5.58, 4.034, 20.893], [5.682, 7.96, 16.828], [9.081, 4.038, 20.896], [5.578, 6.676, 18.513], [2.236, 0.029, 17.072], [3.83, 1.267, 22.647], [0.329, 6.519, 22.658], [3.832, 10.399, 21.176], [0.332, 2.662, 18.962], [7.33, 6.518, 22.652], [2.081, 4.038, 20.891], [1.88, 5.461, 17.189], [7.463, 0.109, 18.928], [3.848, 0.205, 19.1], [5.57, 1.307, 18.598], [0.333, 3.708, 22.706], [7.258, 7.867, 18.742], [5.58, 7.814, 22.283], [0.329, 10.401, 21.177], [7.471, 4.241, 17.188], [7.329, 3.708, 22.708], [0.298, 0.154, 18.97], [0.329, 8.962, 22.706], [9.078, 1.314, 20.696], [3.784, 5.416, 19.003], [3.609, 4.322, 17.013], [4.083, 2.598, 18.244], [5.605, 5.099, 17.202], [9.124, 1.497, 18.562], [9.098, 6.851, 18.616], [9.08, 7.814, 22.284], [9.081, 6.565, 20.699], [3.832, 6.518, 22.655], [5.58, 2.562, 22.282], [5.578, 1.313, 20.696], [0.33, 1.268, 22.649], [2.213, 1.493, 18.498], [7.328, 8.959, 22.707], [9.154, 8.379, 17.289], [5.578, 6.561, 20.699], [9.162, 5.449, 17.123], [9.08, 2.563, 22.282], [2.079, 7.815, 22.287], [9.415, 0.444, 16.77], [7.392, 5.403, 19.041], [0.331, 5.153, 21.184], [5.581, 9.284, 20.891], [3.831, 5.152, 21.182], [7.331, 1.267, 22.654], [0.394, 9.433, 17.247], [7.331, 5.15, 21.181], [2.079, 6.565, 20.702], [2.08, 2.563, 22.279], [7.332, 10.401, 21.18], [3.83, 3.709, 22.707], [9.281, 2.897, 16.942], [0.571, 8.651, 15.215], [2.923, 5.784, 14.145], [3.26, 1.99, 14.923], [1.563, 7.865, 15.306], [3.571, 4.99, 15.238], [7.204, 3.781, 15.29], [9.332, 1.733, 15.836], [7.191, 2.596, 18.337], [7.836, 8.918, 15.201]]}, "structure_after_r2SCAN": {"cell_angstrom": [10.5, 10.5, 28.0], "elements": "Si O O O O Si Si O O O Si O Si O O Si Si O Si Si O O O O O O O Si O O Si O O O O O O O Si O Si Si O O Si O Si O O O O Si O O O O Si O O O Si O O Si O O Si O O Si Si Si O O O O Hf O O Hf Hf O O O O O Hf O O O O O Hf O O O Hf O O O O O O Hf O O Hf Hf Hf O O O O O Hf O O Hf Hf Hf O O Hf O O Hf O O O O Hf Hf O O Hf O Hf O Hf Hf O Hf Hf O O O Be C C O O Be O O", "tags": "1111101001001000110101010100110100111100100110101001001000011110010110111121112112111211121211222122111121221212211111122222212121221122221222221111111111", "positions_angstrom": [[8.236, 2.909, 13.884], [6.59, 7.834, 13.417], [2.644, 8.624, 10.461], [8.468, 9.365, 12.608], [8.584, 4.13, 12.831], [1.683, 9.349, 6.015], [9.188, 6.827, 9.715], [3.358, 4.165, 8.611], [4.925, 0.256, 5.773], [8.642, 8.241, 10.278], [9.61, 0.079, 6.199], [5.833, 0.377, 8.239], [3.112, 1.839, 11.495], [0.012, 7.313, 8.891], [5.95, 8.423, 5.443], [5.747, 9.278, 8.509], [7.868, 1.327, 9.817], [2.008, 2.974, 11.772], [7.364, 8.308, 6.287], [5.968, 1.322, 12.271], [2.105, 6.207, 7.858], [0.515, 5.027, 12.728], [8.967, 1.576, 6.021], [9.46, 1.924, 14.205], [4.511, 8.769, 7.564], [5.331, 8.765, 9.964], [7.072, 8.589, 7.871], [4.584, 9.181, 5.97], [8.903, 0.296, 10.386], [2.538, 0.36, 11.906], [1.116, 0.447, 8.32], [4.528, 2.053, 12.256], [8.209, 4.13, 6.712], [3.106, 8.949, 5.292], [9.011, 6.78, 13.325], [3.155, 5.192, 12.582], [7.04, 2.044, 13.174], [5.758, 10.254, 12.53], [8.014, 2.541, 6.943], [8.266, 6.064, 8.612], [8.157, 8.145, 13.668], [0.682, 6.831, 7.487], [0.907, 7.991, 6.408], [0.312, 9.195, 11.657], [5.327, 8.84, 13.285], [1.533, 2.036, 8.305], [9.254, 9.382, 11.248], [8.243, 2.182, 8.515], [1.634, 5.135, 10.347], [2.145, 10.183, 7.327], [6.48, 2.259, 6.536], [1.704, 9.767, 11.064], [10.131, 0.107, 7.757], [10.202, 5.732, 6.831], [4.69, 9.176, 14.721], [7.892, 6.78, 6.118], [8.597, 5.654, 7.062], [3.987, 2.076, 7.345], [8.492, 9.428, 5.88], [9.33, 5.791, 10.917], [1.861, 4.613, 11.911], [3.855, 6.48, 9.846], [6.599, 1.579, 10.687], [5.31, 1.259, 6.977], [0.48, 10.253, 5.321], [3.522, 1.848, 9.912], [3.064, 2.584, 8.543], [1.109, 0.068, 9.821], [4.387, 7.998, 12.224], [2.675, 5.5, 9.178], [4.078, 7.888, 10.646], [9.465, 5.445, 12.509], [2.936, 7.954, 16.434], [2.376, 1.601, 14.384], [2.914, 9.228, 20.66], [2.76, 2.91, 16.834], [8.069, 9.157, 16.99], [4.59, 1.669, 15.087], [9.912, 9.228, 20.659], [4.773, 9.298, 16.772], [2.935, 6.747, 18.394], [4.664, 8.902, 22.473], [6.437, 0.066, 16.792], [2.736, 6.922, 14.422], [1.302, 7.926, 18.519], [2.909, 1.255, 20.459], [1.145, 4.089, 17.32], [1.11, 5.383, 18.883], [4.577, 7.924, 18.366], [6.413, 3.976, 20.659], [6.396, 7.993, 16.73], [9.914, 3.98, 20.662], [6.356, 6.659, 18.318], [2.956, 0.02, 16.893], [4.662, 1.209, 22.413], [1.162, 6.461, 22.424], [4.664, 10.341, 20.942], [1.123, 2.634, 18.71], [8.163, 6.46, 22.418], [2.914, 3.98, 20.658], [2.701, 5.407, 16.919], [8.281, 0.075, 18.726], [4.684, 0.136, 18.804], [6.419, 1.301, 18.372], [1.166, 3.65, 22.472], [8.077, 7.811, 18.557], [6.412, 7.756, 22.049], [1.162, 10.343, 20.944], [8.264, 4.209, 17.01], [8.162, 3.65, 22.474], [1.096, 0.12, 18.746], [1.162, 8.904, 22.472], [9.91, 1.256, 20.462], [4.577, 5.364, 18.768], [4.435, 4.28, 16.788], [4.939, 2.557, 17.947], [6.407, 5.113, 16.996], [9.934, 1.466, 18.333], [9.905, 6.795, 18.386], [9.912, 7.756, 22.05], [9.914, 6.507, 20.465], [4.664, 6.46, 22.421], [6.412, 2.504, 22.048], [6.41, 1.255, 20.463], [1.162, 1.21, 22.415], [3.004, 1.468, 18.281], [8.161, 8.901, 22.473], [9.939, 8.3, 17.034], [6.41, 6.503, 20.465], [9.954, 5.396, 16.877], [9.913, 2.505, 22.048], [2.912, 7.757, 22.053], [10.135, 0.377, 16.552], [8.213, 5.349, 18.819], [1.163, 5.095, 20.95], [6.414, 9.226, 20.657], [4.664, 5.094, 20.948], [8.164, 1.209, 22.42], [1.143, 9.372, 17.062], [8.163, 5.092, 20.947], [2.912, 6.507, 20.468], [2.913, 2.505, 22.045], [8.164, 10.343, 20.946], [4.663, 3.651, 22.473], [10.077, 2.845, 16.64], [1.448, 8.653, 14.998], [3.555, 5.571, 14.002], [3.473, 1.642, 14.753], [2.371, 7.808, 15.203], [4.381, 4.738, 14.943], [7.681, 3.562, 15.239], [9.963, 1.642, 15.584], [8.049, 2.576, 18.181], [8.404, 8.806, 15.074]]}, "run_times": ["melt and quench of 2 cells with the learned potential PET-MAD, 64 runs (154 atoms): 2,190 to 4,213 s each on 4 vCPUs (AMD EPYC, Intel Xeon).", "r²SCAN relaxation, 121 runs (154 atoms): 111 to 4,008 s each on 16 vCPUs (AMD EPYC, Intel Xeon).", "HSE06 single point, 4 runs (154 atoms): 328 to 388 s each on 16 vCPUs (AMD EPYC)."]}